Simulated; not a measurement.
{"film": "amorphous InGaZnO₄", "defect": "one H in an oxygen vacancy", "method": "Plane-wave PAW DFT in VASP 6.6.1, with the potentials In_d, Ga_d_GW, Zn, O and H, at 450 eV, in a periodic amorphous cell of about 72 metal atoms, made self-consistent at the one k-point (¼, ¼, ¼). Each run begins with a rough one in PBEsol, which in a charged cell gives a BRMIX warning, as it starts from neutral atoms. Every run is a single point at a structure that r²SCAN relaxed in our DFT code, in a cell that a learned potential had quenched. A defect's structure is a minimum from a search about one site. It needn't be the lowest there, nor its charge the stable one. The cell has one defect for about 100 O, and a uniform background cancels any charge. Its O are matched to the perfect film's by the least movement, which also names any vacant site, and a distance from the defect is from the nearest of that site and its H. r²SCAN and LAK are meta-GGAs, and HSE06 is a screened hybrid. A shift is a core electron's binding energy, as XPS sees it, less its element's mean in the perfect cell. An initial-state shift has no hole, and is that of the depth of r²SCAN's 1s level, for the metals too. A shift with the hole comes from the cost in total energy of taking an electron from one atom's O 1s, In 3d, Ga 2p or Zn 2p shell and out of the cell, while the valence electrons relax, without spin, and the atoms and the other core electrons are held. That cost less the 1s level's depth is set against its mean over eight O, or two atoms of that metal, drawn at random from the perfect cell, and the difference is added to the initial-state shift. A defect's cell is aligned with the perfect one on the levels of the half of the atoms that lie furthest from the defect. The atoms described are any hydroxyl's O, the nearest metal to any H on metal and, where electrons are trapped, the nearby metal or pair of metals whose spheres gain most s electrons in r²SCAN. Beside an H, those must also match the metals that hold the electrons in our DFT code. If that leaves no O or no metal, the most changed one is added, which is that within 4 Å whose 1s level the defect moves most, up or down. In, Ga and Zn count as bonded to O within 2.65, 2.35 and 2.5 Å, and to H within 2.45, 2.2 and 2.25, and H to O within 1.3.", "film's_making": "The film is modelled by 8 cubic, periodic and stoichiometric cells of 168 atoms, with no surface and no hydrogen of their own. A learned potential cooled each from a melt, at 10 K/ps from 1,900 to 700 K, at no pressure. r²SCAN relaxed the cells to zero pressure, though a cube keeps a shear stress of about 1 GPa, and aged them: it put a vacancy (neutral, and +2) or a proton at each O, or a hydride beside each metal atom, relaxed, undid that and relaxed again, and kept any form that was over 0.04 eV lower with no O–O or metal–metal bond. A wider search can still find lower ones. A sputtered or ALD film isn't made so, and its structure may differ.", "known_errors": "An initial-state shift can have the wrong sign beside a defect: in our first 450 or so defects, r²SCAN's hole added 0.4 to 1.0 eV at a hydroxyl, and took 0.3 to 1.0 eV from a metal with trapped electrons, 0.2 ± 0.1 from a hydride's metal and 0.1 ± 0.2 from an O beside a vacancy. Beside a charged defect that was alone, with no free carriers, the shifts would be roughly 0.2 eV higher for each positive charge and lower for each negative one, which can be 100% of them, and that isn't added. The few drawn atoms leave the zero of the shifts with a hole unsure by about 0.04 eV, or 8% of a shift of 0.5 eV. In five defects' cells, a cutoff of 600 eV or four k-points moved r²SCAN's shifts by at most 0.01 eV, or 2% of their mean size. Between gases, such shifts were within about 5% of those of PySCF with all electrons, though each metal had only two or three gases. No larger cell was tried, and no second code has repeated a film.", "lab_check": "Against hydroxyls' measured O 1s shifts in eight crystalline hydroxides and oxyhydroxides, r²SCAN's were 14% (0.16 eV) off on average, mostly too small, which passes our bar of 25%. LAK's and HSE06's were 12% off. In amorphous InGaZnO₄, ZnGa₂O₄ and ZnAl₂O₄, seven separations of O 1s from a metal's line, less the same in that metal's own oxide, were 92% (0.23 eV) off in r²SCAN, which misses that bar, though the sources themselves scatter by 0.1 to 0.3 eV. The shifts of metal–metal bonds in GaSe and InSe had the right sign and were 33% too small, but are too few for a test. No shift at a vacancy or a hydride was checked.", "series": "XPS shifts: single H atoms in oxygen vacancies in amorphous InGaZnO₄", "cell": {"name": "cell 4, site 73", "atoms_with_no_defect": "In24 Ga24 Zn24 O96", "side_Å": 12.96, "film's_density_g/cm³": 5.84}, "charge": "−1", "hydrogen_is": "H on metal", "metals_about_the_vacant_site_in_the_perfect_film": "In2Ga", "atoms_within_4_Å_of_the_defect_or_described_below,_by_their_numbers_in_this_cell,_xyz_in_Å": "the vacant site: 0.68 -0.44 0.58; H 167: 0.00 0.00 0.00; Ga 40: 0.06 -0.18 -1.59; O 163: 2.11 0.51 1.49; Ga 42: 0.46 1.44 1.50; O 143: -1.41 1.66 1.16; In 5: 2.98 0.19 -0.34; O 92: -1.85 -1.86 0.79; O 74: 1.86 -0.71 -1.91; In 4: -0.23 -2.90 1.44; O 152: 0.20 1.52 -2.31; O 149: -0.75 -1.60 -2.35; In 3: -0.99 2.63 -0.88; O 76: 0.80 2.85 0.37; In 19: -2.64 -0.08 1.48; O 151: -3.05 0.12 -0.64; O 122: 0.46 1.18 3.33; O 78: 1.90 -3.25 1.79; O 79: 0.51 -3.57 -0.51; In 22: -2.55 -1.79 -1.29; O 111: 3.94 -1.55 0.22; In 7: 2.31 0.27 3.68; O 110: -0.02 -2.69 3.48; In 13: 1.20 -2.85 -2.52; Ga 26: 3.60 -3.09 1.08", "about_this_form": ["A wider search in r²SCAN has since found a lower form at this site and charge.", "In r²SCAN this form's highest filled level lies over the conduction edge or within 0.3 eV of it, so in a larger cell the band may take its electrons.", "Its H is bonded as at charge +1, and metals nearby trap the two further electrons. Except in Ga-rich films with no In, such forms nearly always lie over their site's form at +1 in HSE06, even with the Fermi level at the conduction edge."], "atoms": [{"line": "O 1s of atom 163", "is": "the most changed O within 4 Å", "neighbours_(and_how_many_O_each_metal_has)": "Ga at 1.89 Å (4 O), In at 2.05 Å (5 O), In at 2.22 Å (5 O)", "from_the_defect_Å": 1.94, "in_the_perfect_film": "Ga at 1.93 Å (6 O), In at 2.16 Å (5 O), In at 2.19 Å (5 O)", "moved_from_there_Å": 0.89, "initial-state_shift_in_r²SCAN_eV": 0.05, "of_which_the_change_from_the_perfect_film_eV": 0.7, "shift_with_the_hole_eV": {"r²SCAN": -0.09, "LAK": -0.06, "HSE06": -0.06}}, {"line": "Ga 2p of atom 40", "is": "the nearest metal to an H on metal", "neighbours": "O at 1.80, 1.85 and 1.90 Å; H at 1.60 Å; nearest metal In at 2.95 Å", "from_the_defect_Å": 1.6, "in_the_perfect_film": "O at 1.84, 1.89, 1.95, 2.00 and 2.02 Å; nearest metal Ga at 2.85 Å", "moved_from_there_Å": 1.86, "initial-state_shift_in_r²SCAN_eV": 0.06, "of_which_the_change_from_the_perfect_film_eV": 0.04, "shift_with_the_hole_eV": {"r²SCAN": -0.19, "LAK": -0.21, "HSE06": -0.24}}, {"line": "In 3d of atom 13", "is": "a metal with a share of the trapped electrons", "neighbours": "O at 2.24, 2.32, 2.33 and 2.45 Å; nearest metal Ga at 3.06 Å", "from_the_defect_Å": 3.96, "in_the_perfect_film": "O at 2.02, 2.07, 2.09 and 2.18 Å; nearest metal Ga at 3.34 Å", "moved_from_there_Å": 0.59, "s_electrons_gained_in_r²SCAN": 0.29, "initial-state_shift_in_r²SCAN_eV": 0.06, "of_which_the_change_from_the_perfect_film_eV": -0.54, "shift_with_the_hole_eV": {"r²SCAN": -1.02, "LAK": -0.95, "HSE06": -1.22}}], "other_atoms_within_4_Å": {"columns": "the atom (and its neighbours), its distance from the defect in Å, its initial-state shift in r²SCAN, and the change in that from the perfect film, in eV", "rows": ["Ga 42 (4 O and 1 H, was 4 O) 2.10 0.17 0.34", "O 143 (In2GaZn) 2.47 0.14 0.13", "In 5 (5 O) 2.56 0.14 0.37", "O 92 (In3) 2.74 -0.36 0.17", "O 74 (In3Ga, was In3) 2.75 0.24 0.62", "In 4 (5 O) 2.76 0.04 0.12", "O 152 (In2GaZn) 2.77 -0.17 0.15", "O 149 (In2Ga) 2.94 -0.42 -0.40", "In 3 (6 O) 2.95 0.08 -0.15", "O 76 (In2Ga) 2.98 -0.13 0.03", "In 19 (5 O) 3.03 -0.04 0.20", "O 151 (In3) 3.11 -0.64 0.24", "O 122 (InGa2) 3.20 0.11 -0.14", "O 78 (InGa2Zn) 3.29 -0.04 0.03", "O 79 (In2Zn2) 3.32 0.00 -0.41", "In 22 (5 O) 3.38 -0.18 0.02", "O 111 (InGa2) 3.46 -0.10 0.10", "In 7 (5 O) 3.58 0.14 -0.06", "O 110 (InGaZn) 3.74 -0.39 0.10", "Ga 26 (4 O) 3.98 -0.08 0.10"]}, "initial-state_shifts_in_r²SCAN_of_the_cell's_95_O": {"mean_change_from_the_perfect_film_of_the_13_within_4_Å_eV": 0.1, "greatest_eV": {"here": 0.8, "at_the_same_sites_in_the_perfect_film": 1.13}, "number_over_+0.8_eV": {"here": 0, "at_the_same_sites_in_the_perfect_film": 1}}, "rough_addition_to_the_shifts_beside_the_defect_if_it_were_alone,_with_no_background_or_free_carriers,_as_a_point_charge_in_the_film's_calculated_static_permittivity_eV": -0.2, "mean_seconds_for_one_hole_on_16_vCPUs,_with_the_last_two_starting_from_r²SCAN's_orbitals": {"the start in PBEsol": 261, "r²SCAN": 490, "LAK": 570, "HSE06": 2809}, "run_times": ["r²SCAN ground state, with core levels and field gradients, in VASP, 2 runs (168 atoms): 459 to 1,881 s each on 16 vCPUs (AMD EPYC, Intel Xeon).", "single points with a core hole in r²SCAN, then LAK, then HSE06, in VASP, 3 runs (168 atoms): 3,625 to 4,592 s each on 16 vCPUs (AMD EPYC).", "LAK ground state, with core levels and field gradients, in VASP (168 atoms): 705 s on 16 vCPUs (Intel Xeon).", "HSE06 ground state, with core levels and field gradients, in VASP (168 atoms): 3,663 s on 16 vCPUs (AMD EPYC)."]}